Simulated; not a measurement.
{"series": "Loss of OSiMe3 from Zr(OSiMe3)Z3 as a radical, in the gas", "what_changes": "the ligand Z, which stays", "about": "These values are gathered from the members' own records, and the series may have further members that aren't given here. A pair of members is compared in the methods that have both. The methods disagree on it if two put it in opposite orders, each by more than any stated margin, and it's otherwise too close to tell if one is within that margin. Signs are counted likewise. A percentage is null where the mean size is within the margin. Agreement between methods doesn't show that they're right.", "quantities": [{"quantity": "the reaction's enthalpy at 298 K, in kJ/mol", "methods_and_checks": ["Single points, in Gaussian bases, on PBE0-D3(BJ) structures, with shared vibrational and spin–orbit terms. CCSD(T) is in a triple-zeta basis, with MP2's correction to quadruple zeta. A member may never have been made. The check that follows covers only the members that are marked as within it. On 30 measured transition metals' bond enthalpies (nearly all to F, Cl or methyl, and none of them to Zr or Hf), ωB97M-V is off by a mean of 18 kJ/mol (4.8%), and passes the marks that were set beforehand."], "members": [{"member": "ZrCl3(OSiMe3) (Z = Cl)", "ωB97M-V": 556.4, "PBE0-D3(BJ)": 545.9, "r²SCAN-D4": 543.2, "ωB97M(2)": 565.3, "CCSD(T)": 568.4}, {"member": "Zr(OMe)3(OSiMe3) (Z = OMe, methoxo)", "ωB97M-V": 547.1, "PBE0-D3(BJ)": 529.4, "r²SCAN-D4": 523.7, "ωB97M(2)": 549.9, "CCSD(T)": 555.5}, {"member": "Zr(OSiMe3)4 (Z = OSiMe3, trimethylsiloxo)", "ωB97M-V": 564.8, "PBE0-D3(BJ)": 551.3, "r²SCAN-D4": 541.6, "ωB97M(2)": 566.6}], "agreement": {"margin": 4.0, "all methods": {"on_each_member's_sign": {"agree": 3, "disagree": 0}, "on_each_pair's_order": {"agree": 2, "disagree": 0, "too_close_to_tell": 1}}, "PBE0-D3(BJ) against ωB97M-V": {"on_each_member's_sign": {"agree": 3, "disagree": 0}, "on_each_pair's_order": {"agree": 3, "disagree": 0}, "mean_difference": -13.9, "mean_absolute_difference_as_percent_of_the_mean_size": 2.5, "mean_absolute_difference_in_changes_between_members_as_percent_of_their_mean_size": 40.7}, "r²SCAN-D4 against ωB97M-V": {"on_each_member's_sign": {"agree": 3, "disagree": 0}, "on_each_pair's_order": {"agree": 2, "disagree": 0, "too_close_to_tell": 1}, "mean_difference": -19.9, "mean_absolute_difference_as_percent_of_the_mean_size": 3.6, "mean_absolute_difference_in_changes_between_members_as_percent_of_their_mean_size": 57.6}, "ωB97M(2) against ωB97M-V": {"on_each_member's_sign": {"agree": 3, "disagree": 0}, "on_each_pair's_order": {"agree": 2, "disagree": 0, "too_close_to_tell": 1}, "mean_difference": 4.5, "mean_absolute_difference_as_percent_of_the_mean_size": 0.8, "mean_absolute_difference_in_changes_between_members_as_percent_of_their_mean_size": 40.1}, "CCSD(T) against ωB97M-V": {"on_each_member's_sign": {"agree": 2, "disagree": 0}, "on_each_pair's_order": {"agree": 1, "disagree": 0}, "mean_difference": 10.2, "mean_absolute_difference_as_percent_of_the_mean_size": 1.8, "mean_absolute_difference_in_changes_between_members_as_percent_of_their_mean_size": 38.7}}}, {"quantity": "the length of the bond that breaks, in Å", "methods_and_checks": ["Relaxed in PBE0-D3(BJ), in the DFT code. On 33 measured gas-phase bond lengths, PBE0-D3(BJ) is off by a mean of 0.009 Å (0.5%), and passes the marks that were set beforehand."], "members": [{"member": "ZrCl3(OSiMe3) (Z = Cl)", "PBE0-D3(BJ)": 1.872}, {"member": "Zr(OMe)3(OSiMe3) (Z = OMe, methoxo)", "PBE0-D3(BJ)": 1.947}, {"member": "Zr(OSiMe3)4 (Z = OSiMe3, trimethylsiloxo)", "PBE0-D3(BJ)": 1.94}]}]}